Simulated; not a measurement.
{"formula": "C6H6IN", "space_group": "P3_2", "property": "Bader charges", "method": {"name": "r²SCAN+rVV10, with Bader's analysis of the density", "program": "our DFT code", "known_error": "In our tests on over 100 crystals, our DFT code's and VASP's mean charges of an element differed by 0.01 e in the median, and by about 0.3 e at most, in perchlorates, where our DFT code's match a calculation with all the electrons."}, "notes": ["Sites are numbered by element in the order of the structure's list, and are given only where an element's atoms differ by 0.05 e or more.", "A Bader charge is not an oxidation state: in a salt it's usually smaller, and in an alloy it also counts how the atoms share the space.", "Our own script averages the atoms' charges, and gives any maximum of the density on a bond between two like atoms of a non-metal or metalloid to those atoms.", "The values leave out spin–orbit coupling.", "The remaining notes are on the crystal's structure and ground state.", "In a crystal of molecules, the gap in r²SCAN+rVV10 was typically 35 to 45% narrower than by G₀W₀ in our tests."], "structure": {"cell": {"a": 11.159, "c": 4.441}, "sites": [["C", "3a", 0.005, 0.3203, 0], ["C", "3a", 0.0662, 0.2492, 0.1291], ["C", "3a", 0.0747, 0.4259, 0.7917], ["C", "3a", 0.0884, 0.7976, 0.3753], ["C", "3a", 0.1239, 0.7273, 0.17], ["C", "3a", 0.2092, 0.4645, 0.7081], ["H", "3a", 0.0237, 0.4777, 0.6934], ["H", "3a", 0.0582, 0.1143, 0.4482], ["H", "3a", 0.0482, 0.6217, 0.111], ["H", "3a", 0.2199, 0.0763, 0.7862], ["H", "3a", 0.2536, 0.2406, 0.1473], ["H", "3a", 0.2627, 0.5457, 0.543], ["N", "3a", 0.1428, 0.0034, 0.6585], ["I", "3a", 0.4662, 0.1953, 0.4734]], "relaxed_in": "r²SCAN+rVV10", "starting_structure": "a measured one from the Crystallography Open Database"}, "values": {"mean_charges_e": {"C": 0.01, "H": 0.18, "N": -1.25, "I": 0.08}, "charges_of_unlike_sites_e": {"C1": -0.28, "C2": 0.47, "C3": -0.01, "C4": -0.04, "C5": -0.03, "C6": -0.02, "H1": 0.06, "H2": 0.45, "H3": 0.05, "H4": 0.41, "H5": 0.04, "H6": 0.06}, "mean_basin_volumes_Å3": {"C": 10.9, "H": 5.8, "N": 15.4, "I": 43.7}}, "ground_state": {"method": "r²SCAN+rVV10", "program": "our DFT code", "energy_above_hull_meV_per_atom": 246, "magnetic_order": "none"}, "run_times": {"this_property": ["Our DFT code, r²SCAN+rVV10 single point with Bader charges (42 atoms, 81 k-points): 36 s on 16 vCPUs (AMD EPYC)."]}}